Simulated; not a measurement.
{"formula": "InAlN2", "space_group": "Pna2_1", "property": "self-trapping of a carrier as a small polaron", "of": {"carrier": "hole"}, "method": {"name": "r²SCAN supercell at one k-point, searched from several distortions in PBEsol, with the carrier's self-interaction avoided by taking its energy from an orbital of the distorted, neutral cell and its forces from a run with a twentieth of it, and corrected for the cell's size", "program": "VASP 6.6.1, with our DFT code for the permittivities, and pydefect 0.10.1 for the correction", "known_error": "In 34 cases in oxides and halides, of which only three were free holes, it agreed with measurement on whether a carrier traps itself."}, "notes": ["A starting distortion around a single atom was calculated for N, and for no other element.", "The remaining notes are on the crystal's structure and ground state.", "The gap in r²SCAN is typically 20 to 30% too narrow, by our tests."], "values": {"trapping_energy_eV": 0.0}, "structure": {"cell": {"a": 5.714, "b": 6.646, "c": 5.359}, "sites": [["In", "4a", 0.0908, 0.1235, 0], ["Al", "4a", 0.0761, 0.6256, 0.0028], ["N", "4a", 0.0596, 0.6032, 0.3545], ["N", "4a", 0.1042, 0.147, 0.4061]], "relaxed_in": "r²SCAN", "starting_structure": "a calculated one from the Materials Project"}, "ground_state": {"method": "r²SCAN", "program": "our DFT code", "energy_above_hull_meV_per_atom": 14, "magnetic_order": "none"}, "notes_on_the_results": {"notes": ["The supercell has 64 atoms, and its images lie 10.3 Å apart. In that cell, at one mean-value k-point, away from Γ, VASP relaxed two starting distortions with PBEsol, and then with r²SCAN the lowest that stayed localised and the likeliest that didn't. In r²SCAN, at that k-point, the undistorted cell's highest filled orbital is 87% on N and 10% on In, counting only what lies within spheres about the atoms.", "No self-trapped hole was found. Held on a single N (one with 2 Al and 2 In neighbours), it costs 0.19 eV more than a free hole at the valence-band top, and is on the verge of spreading out. So the trapping energy is given as 0. A large polaron, wider than the cell, isn't ruled out."]}, "run_times": {"this_property": ["Our DFT code, r²SCAN single point (16 atoms, 48 k-points): 12 s on 4 vCPUs (Intel Xeon 6975P-C).", "Our DFT code, r²SCAN DFPT Γ-point phonons, permittivity and Born charges with their ground state (16 atoms, 72 k-points, further k-points of its own for the field's response): 5 s on one H100 GPU.", "pydefect, finite-size charge corrections, 4 runs: 2 to 4 s each on 4 vCPUs, summing to 12 s."]}}